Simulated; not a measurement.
{"material": "amorphous Ga₇₈Si₂₂ oxide", "family": "amorphous oxide semiconductors", "design": {"base": "Ga", "second": "Si", "second_percent": 22, "third": null, "third_percent": 0, "fourth": null, "fourth_percent": 0}, "nominal_atomic_percent": {"Ga": 29.89, "O": 61.69, "Si": 8.43}, "method": "One cell of this glass, which learned potentials quenched from the melt and DFT then relaxed. One cell's values scatter about the glass's. Springs kept the hot anions from pairing. So fast a quench leaves more disorder than a real glass has, and the composition may really crystallise or unmix. VASP then calculated the cells in r²SCAN+rVV10 at one k-point, without spin. A cell counts as relaxed if no force is over 0.15 eV/Å. A learned potential proposes how the ions follow a strain or a field, and directions in which it slides are pinned. That can leave one cell's modulus a fifth too high. The moduli are Voigt's averages, an upper bound. Neighbours are counted within 1.32 times the cation's usual distance to its three nearest anions, and their means are over the cations. The mean bond length averages each kind of bond's median. The formation energy is from the elements' crystals and molecules, whose runs had their own cutoff and k-meshes, with no correction. The electrons' responses are plain r²SCAN's. The spectrum is of independent electrons on a finer mesh, with the empty bands raised by HSE06's shift. Tauc's line is fitted where α is 30,000 to 200,000 per cm, and no gap is given where it ends well below the cells' lowest transitions. The index is at 633 nm, from ε∞ in a finite field, with that spectrum's dispersion.", "check_against_measurements": {"summary": "Against measurements on dense films and bulk glasses of oxides and oxynitrides, this method's mean error, and its root-mean-square error in a change, were: density 1% low and 5% (45 cases); Young's modulus 18% low and 21% (29 cases); index 1% high and 3% (34 cases); dielectric constant κ 3% low and 37% (76 cases); Tauc gap 13% low and 23% (31 cases, and 1 with no value). Over amorphous materials of all sorts, they were 1% high and 2% for 50 bond lengths, and 1% high and 13% for 53 coordination numbers. No formation energy or thermal conductivity was compared.", "properties": {"density": {"bar": "met", "least_change_taken_as_resolved": "12%"}, "Young's modulus": {"bar": "missed, with an error in a change of 21% (23% among films), against a bar of 11% and 64% for predicting no change", "least_change_taken_as_resolved": "26%"}, "refractive index": {"bar": "missed, with an error in a change of 4.1% among films, against a bar of 3.5% and 19% for predicting no change", "least_change_taken_as_resolved": "7%"}, "dielectric constant κ": {"bar": "missed, with an error in a change of 37% (45% among films), against a bar of 15% and 90% for predicting no change", "least_change_taken_as_resolved": "57%"}, "mean bond length": {"bar": "missed, with an error in a change of 2.7% among films, against a bar of 2% and 22% for predicting no change", "least_change_taken_as_resolved": "4%"}, "mean coordination number": {"bar": "missed, with an error in a change of 13% (15% among films), against a bar of 10% and 69% for predicting no change", "least_change_taken_as_resolved": "17%"}}}, "atoms_in_the_cell": {"Ga": 30, "O": 63, "Si": 9}, "density_g_per_cm3": 4.171, "youngs_modulus_gpa": 70.651, "mean_coordination": 4.205, "mean_bond_length_angstrom": 1.829, "formation_energy_ev_per_atom": -2.203, "bulk_modulus_gpa": 55.685, "shear_modulus_gpa": 27.415, "failures": [], "structure_from_the_learned_potential": {"cubic_cell_side_angstrom": 11.079, "positions_angstrom": {"Ga": [[3.704, 1.44, 2.309], [2.464, 10.968, 10.945], [5.443, 8.99, 3.736], [7.589, 8.246, 0.994], [10.712, 7.464, 5.668], [4.88, 3.226, 9.576], [7.615, 8.505, 9.186], [0.162, 1.068, 9.376], [10.459, 2.66, 3.847], [8.022, 10.846, 2.733], [2.88, 4.369, 0.652], [5.779, 6.02, 10.93], [2.151, 9.676, 2.74], [4.537, 5.753, 5.255], [5.879, 8.92, 6.683], [1.619, 1.037, 4.779], [11.006, 0.411, 1.222], [7.476, 6.533, 5.46], [9.385, 6.076, 2.83], [5.608, 0.529, 0.152], [9.702, 10.731, 5.584], [8.006, 2.545, 5.714], [2.418, 4.109, 3.663], [8.524, 1.681, 8.139], [3.653, 6.703, 2.421], [10.812, 3.742, 1.139], [3.764, 2.969, 6.48], [6.486, 4.6, 7.762], [1.087, 9.719, 7.268], [10.079, 8.9, 3.062]], "O": [[1.254, 2.871, 4.303], [9.121, 7.62, 1.773], [7.723, 5.792, 3.757], [7.239, 6.288, 8.041], [3.172, 3.918, 9.932], [3.56, 7.077, 5.939], [7.915, 1.48, 3.376], [6.721, 9.332, 2.406], [6.292, 2.484, 5.098], [3.235, 3.217, 2.144], [5.037, 3.321, 7.744], [4.916, 10.071, 5.282], [2.857, 10.129, 9.422], [7.37, 0.43, 0.875], [7.384, 9.267, 7.569], [9.946, 0.496, 10.721], [0.767, 8.973, 3.574], [7.747, 0.741, 9.421], [8.613, 0.88, 6.478], [9.533, 5.008, 8.343], [1.327, 10.185, 1.112], [4.674, 8.662, 8.022], [0.222, 0.024, 7.975], [2.299, 3.039, 7.579], [3.8, 8.553, 2.827], [5.387, 1.198, 2.902], [6.169, 5.304, 5.989], [1.32, 1.328, 10.741], [3.917, 0.179, 0.96], [6.371, 3.674, 2.75], [6.804, 5.932, 1.396], [10.67, 9.235, 6.225], [8.772, 9.866, 4.229], [1.194, 4.73, 0.908], [1.897, 8.211, 7.736], [2.72, 5.665, 7.986], [0.958, 6.374, 6.144], [2.344, 5.851, 3.254], [0.748, 4.373, 9.248], [10.875, 0.833, 4.713], [8.245, 9.483, 10.691], [3.666, 4.156, 5.088], [5.224, 2.254, 10.977], [9.365, 3.434, 5.026], [9.67, 10.377, 1.927], [6.287, 7.957, 5.123], [10.174, 2.445, 8.659], [4.057, 5.903, 0.757], [2.245, 10.547, 5.949], [5.146, 6.023, 3.441], [9.246, 7.611, 8.983], [9.073, 6.707, 6.394], [2.526, 0.358, 3.284], [7.695, 3.192, 7.484], [10.829, 2.059, 2.042], [6.566, 7.66, 10.604], [5.922, 4.754, 9.658], [10.04, 4.441, 2.639], [9.707, 3.88, 10.785], [4.371, 0.102, 7.576], [3.56, 1.45, 5.462], [9.981, 7.274, 4.049], [5.468, 10.368, 9.912]], "Si": [[10.278, 3.983, 9.304], [8.852, 6.416, 8.025], [8.379, 0.028, 10.711], [2.28, 6.87, 6.943], [6.46, 2.22, 3.516], [6.486, 5.263, 2.816], [4.352, 10.036, 8.808], [3.814, 11.029, 6.068], [2.198, 4.268, 8.609]]}}, "structure_relaxed_by_dft": {"cubic_cell_side_angstrom": 11.01, "positions_angstrom": {"Ga": [[3.59, 1.334, 2.346], [2.422, 10.782, 10.897], [5.385, 8.905, 3.684], [7.534, 8.215, 0.973], [10.673, 7.424, 5.613], [4.889, 3.163, 9.452], [7.507, 8.544, 9.121], [0.132, 1.082, 9.365], [10.437, 2.672, 3.907], [7.909, 10.835, 2.746], [2.949, 4.238, 0.599], [5.774, 5.993, 10.79], [2.023, 9.486, 2.79], [4.701, 5.77, 5.201], [5.878, 8.802, 6.598], [1.591, 1.025, 4.833], [10.943, 0.401, 1.256], [7.708, 6.565, 5.251], [9.35, 6.016, 2.775], [5.516, 0.506, 0.201], [9.58, 10.671, 5.624], [7.907, 2.593, 5.65], [2.418, 4.106, 3.671], [8.437, 1.725, 8.094], [3.61, 6.628, 2.346], [10.9, 3.692, 1.187], [3.853, 2.95, 6.351], [6.511, 4.677, 7.717], [1.07, 9.636, 7.287], [9.866, 8.849, 3.097]], "O": [[1.286, 2.864, 4.383], [9.087, 7.581, 1.755], [7.706, 5.568, 3.641], [7.149, 6.415, 8.124], [3.182, 3.889, 9.769], [3.64, 7.089, 5.816], [7.818, 1.54, 3.405], [6.66, 9.275, 2.363], [6.16, 2.57, 5.053], [3.16, 3.126, 2.151], [5.078, 3.343, 7.636], [4.874, 9.959, 5.231], [2.821, 10.033, 9.315], [7.278, 0.514, 0.925], [7.343, 9.321, 7.492], [9.846, 0.57, 10.71], [0.629, 8.685, 3.592], [7.631, 0.838, 9.408], [8.475, 0.915, 6.439], [9.333, 5.033, 8.548], [1.26, 10.014, 1.135], [4.676, 8.573, 7.961], [0.148, 10.985, 8.002], [2.348, 2.957, 7.442], [3.722, 8.472, 2.794], [5.302, 1.122, 2.92], [6.337, 5.365, 5.932], [1.311, 1.263, 10.748], [3.857, 0.058, 1.008], [6.196, 3.61, 2.609], [6.842, 5.869, 1.297], [10.589, 9.181, 6.203], [8.618, 9.847, 4.253], [1.268, 4.712, 0.725], [1.867, 8.079, 7.635], [2.778, 5.577, 7.773], [1.042, 6.321, 5.893], [2.263, 5.814, 3.154], [0.747, 4.392, 9.023], [10.772, 0.835, 4.753], [8.151, 9.504, 10.658], [3.735, 4.205, 5.02], [4.999, 2.201, 10.914], [9.297, 3.489, 5.011], [9.571, 10.35, 1.971], [6.33, 7.884, 5.013], [10.116, 2.455, 8.59], [4.09, 5.805, 0.712], [2.225, 10.486, 5.979], [5.156, 6.02, 3.338], [9.191, 7.692, 9.024], [9.105, 6.634, 6.504], [2.388, 0.258, 3.304], [7.682, 3.254, 7.421], [10.835, 2.038, 2.116], [6.465, 7.682, 10.534], [5.988, 4.65, 9.609], [10.246, 4.49, 2.708], [9.755, 3.745, 10.796], [4.39, 0.104, 7.525], [3.58, 1.411, 5.364], [9.51, 7.232, 4.194], [5.43, 10.279, 9.87]], "Si": [[10.237, 3.968, 9.293], [8.777, 6.464, 8.113], [8.281, 0.114, 10.684], [2.329, 6.805, 6.768], [6.331, 2.224, 3.481], [6.443, 5.189, 2.692], [4.343, 9.951, 8.736], [3.81, 10.943, 6.026], [2.218, 4.212, 8.443]]}}, "run_times": ["melt and quench on the learned potential PET-MAD-S 1.6, 3 runs (99 atoms): 1,923 to 3,446 s each on 16 vCPUs (AMD EPYC, Intel Xeon).", "r²SCAN+rVV10 relaxation in VASP, 6 runs (99 to 102 atoms): 546 to 1,692 s each on 16 vCPUs (AMD EPYC, Intel Xeon).", "r²SCAN response to a field in VASP, 4 runs (99 to 102 atoms): 1,362 to 1,978 s each on 16 vCPUs (AMD EPYC, Intel Xeon).", "r²SCAN+rVV10 force constants in VASP, 4 runs (99 to 102 atoms): 1,032 to 1,287 s each on 16 vCPUs (AMD EPYC, Intel Xeon).", "r²SCAN+rVV10 elastic constants in VASP, 6 runs (99 to 102 atoms): 1,612 to 2,698 s each on 16 vCPUs (AMD EPYC, Intel Xeon).", "HSE06 levels in VASP, 4 runs (99 to 102 atoms): 199 to 315 s each on 16 vCPUs (AMD EPYC, Intel Xeon).", "r²SCAN optical spectrum in VASP, 4 runs (99 to 102 atoms): 1,307 to 1,880 s each on 16 vCPUs (AMD EPYC, Intel Xeon).", "melt and quench on the learned potential PET-MAD-S 1.6 (with VASP's single points, to correct its pressure), 3 runs (102 atoms): 2,881 to 4,160 s each on 16 vCPUs (AMD EPYC)."]}